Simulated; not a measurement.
{"formula": "Sc4MgRu", "space_group": "P4/mmm", "property": "magnetic ordering temperature, exchange couplings and magnons", "method": {"name": "r²SCAN linear response, with a classical Monte Carlo", "program": "The DFT code and UppASD 6.0.2"}, "notes": ["The spins are turned slightly, with all the electrons free to relax, and the energy is mapped on E = −Σ J e·e over pairs of unit vectors, so a positive J favours parallel spins.", "The Curie–Weiss temperature is much rougher than an ordering temperature, and can have the wrong sign where couplings compete.", "A coupling's neighbours are the number of such pairs that an atom of its first site has, on average.", "An element's sites are numbered as they come in the structure.", "The remaining notes are on the crystal's structure and ground state.", "r²SCAN can give a metal moments that are too large, or that the real one lacks, and can choose the wrong order."], "caution": "Some of these results are doubtful; see the notes after them.", "structure": {"cell": {"a": 3.273, "c": 12.155}, "sites": [["Sc", "2g", 0, 0, 0.3758], ["Sc", "2h", 0.5, 0.5, 0.1851], ["Mg", "1a", 0, 0, 0], ["Ru", "1d", 0.5, 0.5, 0.5]], "relaxed_in": "r²SCAN", "starting_structure": "a calculated one from the Alexandria database"}, "values": {"neel_temperature_K": 216, "mean_field_temperature_K": 408, "curie_weiss_temperature_K": 240, "model_keeps_the_order": true, "magnon_bandwidth_meV": 619, "mean_spins_with_what_they_induce_μB": {"Sc2": 1.1}, "chief_couplings": [{"pair": "Sc2–Sc2", "distance_Å": 3.27, "neighbours": 4, "spins": "parallel", "J_meV": 32.9}, {"pair": "Sc2–Sc2", "distance_Å": 4.5, "neighbours": 1, "spins": "opposed", "J_meV": -10.5}, {"pair": "Sc2–Sc2", "distance_Å": 4.63, "neighbours": 4, "spins": "parallel", "J_meV": -9.4}, {"pair": "Sc2–Sc2", "distance_Å": 5.56, "neighbours": 4, "spins": "opposed", "J_meV": -3.7}, {"pair": "Sc2–Sc2", "distance_Å": 6.46, "neighbours": 4, "spins": "opposed", "J_meV": 2.2}, {"pair": "Sc2–Sc2", "distance_Å": 6.55, "neighbours": 4, "spins": "parallel", "J_meV": -8.0}, {"pair": "Sc2–Sc2", "distance_Å": 7.32, "neighbours": 8, "spins": "parallel", "J_meV": 1.8}, {"pair": "Sc2–Sc2", "distance_Å": 8.33, "neighbours": 4, "spins": "parallel", "J_meV": 2.0}]}, "ground_state": {"method": "r²SCAN", "program": "dft", "energy_above_hull_meV_per_atom": 47, "magnetic_order": "antiferromagnetic"}, "notes_on_the_results": {"notes": ["In this calculation it is a metal. The moment on Sc1 (0.28 μB) counts as induced, and not as a spin. Induced moments are by Hirshfeld's partitioning.", "All of one atom's couplings add up to: Sc2 +106 meV. In such a sum each counts as positive where it favours this order. The model fades them out between 12 and 24 Å, and each sum is of the faded ones, though the chief couplings are given whole. In the model, parallel spins lie 22 meV per spin above this order, with the structure held.", "In the model this order is stable against every small turn, so no spiral, canting or other order lies lower.", "Moments this small change their size as they turn, which the model leaves out, so the temperatures may be wrong by a factor of two or more. Couplings that oppose this order cancel 49% of those that favour it. The Monte Carlo's figure is sensitive to errors in that share.", "The magnons are from linear spin-wave theory without anisotropy, and long waves travel at 55 km/s in the fastest direction. The long waves' speed in the slowest direction couldn't be settled. But the long waves depend too much on distant couplings for that to be given as a value. The higher magnons would be broadened by the electrons' spin flips. The model holds these small moments at a fixed size, so its magnons may be far off.", "The response is on a k-mesh of 324 points, with a smearing of 0.1 eV.", "A metal's distant couplings converge slowly. In our test on 142 metals of up to 16 atoms, by the force theorem, a k-mesh 1.5 times as fine, with the couplings faded out by 36 Å, changed the mean-field temperature by a median 1%. It changed those stiffnesses and magnon speeds that we would give as values by a median 3%, and one in ten by over 14%, and it reversed the order's stability against small turns in 9 of the metals."]}, "run_times": {"this_property": ["r²SCAN single point (12 atoms, 64 k-points, spin-polarised, light settings): 15 s on 4 vCPUs (Intel Xeon).", "r²SCAN single point with exchange couplings (12 atoms, 324 k-points, spin-polarised): 58 min on 16 vCPUs (Intel Xeon).", "UppASD, classical Heisenberg Monte Carlo temperature scan with the model's ground state and spin waves (4 spins and 1,740 couplings per cell, supercells of some thousands of spins): 10 min on 2 vCPUs (AMD EPYC).", "Together these used 16 vCPU-hours."]}}